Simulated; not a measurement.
{"formula": "Ag5ScF8", "space_group": "I-4", "property": "spin–orbit splittings at the band edges", "method": {"name": "r²SCAN with spin–orbit coupling", "program": "dft", "known_error": "In our tests on 11 semiconductors with no atom heavier than tellurium, r²SCAN's split-off energies were typically 5% under the measured ones (in Carrier and Wei, arXiv:cond-mat/0403409), while its gaps are usually too narrow, and its spin splittings have had only one test against measurement (Sakano et al., arXiv:1205.3005)."}, "notes": ["The bands, and so the gap, were made self-consistent with spin–orbit coupling, with no atom moved.", "Coordinates of k are in the reciprocal axes of the conventional cell.", "The remaining notes are on the crystal's structure and ground state.", "r²SCAN puts Cu's and Ag's filled d levels too high, so such a compound's gap is typically 1 to 2 eV too narrow, and can close."], "caution": "The crystal's structure or ground state is in some doubt; see the notes after the results.", "structure": {"cell": {"a": 7.071, "c": 7.222}, "sites": [["Ag", "2a", 0, 0, 0], ["Ag", "8g", 0.094, 0.2521, 0.6671], ["Sc", "2c", 0, 0.5, 0.25], ["F", "8g", 0.0518, 0.329, 0.0016], ["F", "8g", 0.0709, 0.224, 0.3321]], "relaxed_in": "r²SCAN", "starting_structure": "a guess, made by putting other elements into another crystal's structure, and relaxing or resizing it with learned potentials"}, "values": {"r²SCAN_gap_without_the_coupling_eV": 1.11, "r²SCAN_gap_with_the_coupling_eV": 1.07, "valence_top_at": "near k = (0.5, 0.5, 0.08)", "conduction_bottom_at": "Γ", "valence_spin_splitting_meV": 2, "valence_spin_splitting_coefficient_α_eV_Å": "under 0.05", "conduction_spin_splitting_meV": 0, "conduction_spin_splitting_coefficient_α_eV_Å": "under 0.05"}, "ground_state": {"method": "r²SCAN", "program": "dft", "energy_above_hull_meV_per_atom": 16, "magnetic_order": "none"}, "notes_on_the_results": {"notes": ["Without the coupling, neither edge is a threefold level that lies clear of the other bands, so no split-off energy is given.", "Spins at the valence edge: the band's two branches lie 2.0 meV apart. The edge lies 0.073 Å⁻¹ from the zone-boundary point k = (0.5, 0.5, 0), where time reversal makes them meet, and under 1 meV higher than the band there. Near that point they have no splitting that is linear in k, or one with a coefficient under 0.05 eV Å. The fit gives about 0.029, which is too small to be resolved here.", "Spins at the conduction edge: the band's two branches lie within 1 meV of each other. Near Γ they have no splitting that is linear in k, or one with a coefficient under 0.05 eV Å.", "The remaining notes are on the crystal's structure and ground state.", "Learned potentials relaxed some other structures of this formula and put them higher, and DFT didn't calculate them, so one may still be lower."]}, "run_times": {"this_property": ["r²SCAN+SOC single point with band energies (14 atoms, 4×4×4 k-mesh, with a search for the band edges over many further k-points): 23 s on 16 vCPUs (AMD EPYC)."]}}